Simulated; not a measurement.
{"formula": "Y7MnCl12", "space_group": "R-3", "property": "relaxed structure and formation energy", "method": {"name": "r²SCAN+rVV10", "program": "dft"}, "notes": ["A learned potential took the relaxation's first steps, and DFT finished it. No distortion of lower symmetry was looked for, except any that an order of spins or orbitals brings, so the crystal may be unstable against one.", "The hull is built from a list of measured and predicted phases of these elements, in the same method. Most of those were relaxed by a learned potential and then loosely by DFT, which in a few left the potential's cell as it was.", "In our tests the cohesive energies of 22 transition metals missed by 0.4 eV per atom on average, and a compound carries its elements' errors in proportion.", "A label such as Y1 counts that element's sites, in the structure's order.", "Our list of phases has no other structure of this formula, so none was compared.", "Its gap is called direct or indirect in the zone of the magnetic cell, which is twice as large as the crystal's primitive cell and folds its bands.", "Without a U, the gap in r²SCAN+rVV10 of a compound with moments on an open d shell can be several times too narrow.", "r²SCAN+rVV10 can choose the wrong magnetic order, or give one to a crystal that really has none."], "values": {"formation_energy_eV_per_atom": -2.142, "energy_above_hull_meV_per_atom": 78, "cohesive_energy_eV_per_atom": 4.62, "band_gap_eV": 0.43, "gap_is_direct": true, "least_direct_gap_eV": 0.43, "density_g_per_cm3": 3.33, "volume_Å3_per_atom": 27.46, "magnetic_order": "antiferromagnetic", "kind_of_order_is_decided_in_this_method": true, "net_moment_μB_per_formula_unit": 0.0, "dimensions_of_bonding": 3, "is_polar": false, "nearest_neighbours_Å": {"Y–Mn": 2.61, "Y–Cl": 2.66}, "neighbours": {"Y1": "6 Cl at 2.66 Å [YCl₆ octahedron]", "Y2": "1 Mn at 2.61 Å and 5 Cl at 2.77 to 2.88 Å", "Mn": "6 Y at 2.61 Å [octahedron]", "Cl1": "3 Y (1 at 2.77, 1 at 2.78 and 1 at 2.80 Å)", "Cl2": "3 Y (1 at 2.66, 1 at 2.84 and 1 at 2.88 Å)"}, "shortest_distances_of_other_pairs_Å": {"Y–Y": 3.66}, "lowest_mixture_of_other_formulas": [{"formula": "Y2Cl3", "space_group": "C2/m", "share_of_atoms": 0.75, "formation_energy_eV_per_atom": -2.239, "structure_is_from": "the Materials Project"}, {"formula": "YCl3", "space_group": "Cmcm", "share_of_atoms": 0.2, "formation_energy_eV_per_atom": -2.705, "structure_is_from": "our own calculations"}, {"formula": "Mn", "share_of_atoms": 0.05}], "energy_above_that_mixture_meV_per_atom": 78}, "structure": {"cell": {"a": 13.974, "c": 9.743}, "sites": [["Y", "3a", 0, 0, 0], ["Y", "18f", 0.0425, 0.171, 0.3482], ["Mn", "3b", 0, 0, 0.5], ["Cl", "18f", 0.0189, 0.5841, 0.1578], ["Cl", "18f", 0.045, 0.1731, 0.8433]], "relaxed_in": "r²SCAN+rVV10", "before_relaxation": {"source": "a guess, made by putting other elements into a known structure and scaling its cell", "space_group": "R-3", "cell": {"a": 14.032, "c": 10.034}, "sites": [["Y", "3a", 0, 0, 0], ["Y", "18f", 0.034, 0.1656, 0.3552], ["Mn", "3b", 0, 0, 0.5], ["Cl", "18f", 0.0252, 0.5763, 0.1554], ["Cl", "18f", 0.0356, 0.1598, 0.8325]]}}, "notes_on_the_results": {"notes": ["Through its 6 Cl, Y1 shares edges with 6 Y. Through its 5 Cl, Y2 shares edges with 2 Y, and corners with 6 Y (Y–Cl–Y 82 to 177°). That count leaves out Mn.", "The formation energy is relative to hcp Y (ferromagnetic in r²SCAN+rVV10, unlike the real metal; the moments lower that metal by about 40 meV per Y atom), antiferromagnetic δ-Mn (lower in r²SCAN+rVV10 than its usual form) and Cl₂ molecules.", "The YCl₃ in the mixture lies 29 meV per atom below a measured form, which is in space group C2/m (COD 1528118)."], "on_the_method": {"known_error": "On compounds with a large volume per atom in our tests, it missed measured formation enthalpies by 0.06 eV per atom and volumes by 1.7% on average. Its competing phases and elements may have used any of our builds. Put on one zero, their energies agreed within 0.13 meV per atom in nine of ten, but about one magnetic run in fifty ended in another state."}}, "run_times": {"relaxation_and_ground_state": ["The learned potential PET-OMat, first guess at the structure, which DFT may not use (20 atoms): 8 s on 4 vCPUs (Intel Xeon).", "r²SCAN+rVV10 single point, 12 runs: from 10 s (20 atoms, 3×3×3 k-mesh, spin-polarised) to 69 s (40 atoms, 50 k-points, spin-polarised) on 16 vCPUs, summing to 6.0 min.", "r²SCAN+rVV10 relaxation, 3 runs (20 atoms): from 23 s (54 k-points, 7 steps) to 33 s (28 k-points, spin-polarised, 6 steps) on 16 vCPUs (Intel Xeon), summing to 83 s.", "r²SCAN+rVV10 single point with band energies, 3 runs (40 atoms, 50 k-points, spin-polarised): from 1.9 min to 2.2 min (both of those: bands at 36 k-points) on 16 vCPUs (Intel Xeon), summing to 5.9 min.", "Together these used 3.6 vCPU-hours."]}}